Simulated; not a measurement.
{"formula": "CaMg2Al2N4", "space_group": "Cm", "property": "Raman spectrum", "method": {"name": "harmonic modes at Γ, from force constants, Born charges and Raman tensors by perturbation theory in r²SCAN, with Placzek's formula for a powder's areas at 532 nm and 300 K, off resonance", "program": "The DFT code, with our own scripts for the modes, their symmetries and their areas", "known_error": "In our tests on 40 insulators, half of 110 measured Raman lines were met within 1.4%, and nine in ten within 7%; the line of largest area was the one that is measured strongest in 8 of 10 crystals (whose spectra we took from memory), and no efficiency was set against a measured one."}, "notes": ["Strongest means of largest area. Widths aren't calculated, and a narrow line may stand taller.", "Only a few kinds of bond are examined in naming a mode's motion, so it may also stretch others.", "Stability away from Γ wasn't calculated.", "The remaining notes are on the crystal's structure and ground state.", "The gap in r²SCAN is typically 20 to 30% too narrow, by our tests."], "caution": "Some of these results are doubtful; see the notes after them.", "structure": {"cell": {"a": 11.291, "b": 3.264, "c": 8.027, "beta": 133.36}, "sites": [["Ca", "2a", 0, 0, 0], ["Mg", "2a", 0.1978, 0, 0.8375], ["Mg", "2a", 0.6685, 0, 0.4817], ["Al", "2a", 0.412, 0, 0.6134], ["Al", "2a", 0.8458, 0, 0.2077], ["N", "2a", 0.2853, 0, 0.6865], ["N", "2a", 0.4304, 0, 0.1884], ["N", "2a", 0.6258, 0, 0.9077], ["N", "2a", 0.8577, 0, 0.4523]], "relaxed_in": "r²SCAN", "starting_structure": "a calculated one, made by putting other elements into a structure from the Materials Project or the Crystallography Open Database and relaxing it with the learned potential PET-OMat"}, "values": {"lines_allowed_by_symmetry": 24, "strongest_line_cm-1": 203, "strongest_line_percent_of_area": 20, "strongest_line_efficiency_1e-9_per_cm_per_sr": 88, "total_efficiency_1e-9_per_cm_per_sr": 440, "lines": [{"frequency_cm-1": 124, "symmetry": "A′", "area_percent_of_strongest": 23, "kinetic_energy_and_motion": "N 49%, Ca 26%"}, {"frequency_cm-1": 133, "symmetry": "A″", "area_percent_of_strongest": 9, "kinetic_energy_and_motion": "Ca 79%"}, {"frequency_cm-1": 203, "symmetry": "A′", "area_percent_of_strongest": 100, "kinetic_energy_and_motion": "Ca 48%, Mg 26%, N 17%"}, {"frequency_cm-1": 225, "symmetry": "A′", "area_percent_of_strongest": 33, "kinetic_energy_and_motion": "Ca 53%, Mg 23%, N 20%"}, {"frequency_cm-1": 242, "symmetry": "A″", "area_percent_of_strongest": 7, "kinetic_energy_and_motion": "Mg 43%, N 33%, Al 25%"}, {"frequency_cm-1": 267, "symmetry": "A′", "area_percent_of_strongest": 14, "kinetic_energy_and_motion": "Mg 54%, N 19%"}, {"frequency_cm-1": 322, "symmetry": "A″", "area_percent_of_strongest": 1, "kinetic_energy_and_motion": "Al 39%, Mg 36%, N 25%"}, {"frequency_cm-1": 325, "symmetry": "A′", "area_percent_of_strongest": 10, "kinetic_energy_and_motion": "Mg 61%, N 19%, Al 15%"}, {"frequency_cm-1": 339, "symmetry": "A″", "area_percent_of_strongest": 3, "kinetic_energy_and_motion": "Al 39%, Mg 35%, N 27%"}, {"frequency_cm-1": 348, "symmetry": "A′", "area_percent_of_strongest": 5, "kinetic_energy_and_motion": "N 37%, Al 33%, Mg 28%"}, {"frequency_cm-1": 403, "symmetry": "A′", "area_percent_of_strongest": 4, "kinetic_energy_and_motion": "Al 36%, N 32%, Mg 30%"}, {"frequency_cm-1": 446, "symmetry": "A′", "area_percent_of_strongest": 37, "kinetic_energy_and_motion": "Al 54%, N 35%"}, {"frequency_cm-1": 494, "symmetry": "A′", "area_percent_of_strongest": 38, "kinetic_energy_and_motion": "Mg 53%, N 34%"}, {"frequency_cm-1": 502, "symmetry": "A′", "area_percent_of_strongest": 56, "kinetic_energy_and_motion": "N 59%, Al 34%"}, {"frequency_cm-1": 525, "symmetry": "A″", "area_percent_of_strongest": 4, "kinetic_energy_and_motion": "N 67%, Al 18%, Mg 15%; stretches Al–N"}, {"frequency_cm-1": 541, "symmetry": "A″", "area_percent_of_strongest": 25, "kinetic_energy_and_motion": "N 76%; stretches Al–N"}, {"frequency_cm-1": 555, "symmetry": "A′", "area_percent_of_strongest": 13, "kinetic_energy_and_motion": "N 46%, Al 28%, Mg 24%"}, {"frequency_cm-1": 562, "symmetry": "A″", "area_percent_of_strongest": 19, "kinetic_energy_and_motion": "N 70%, Mg 30%"}, {"frequency_cm-1": 572, "symmetry": "A′", "area_percent_of_strongest": 40, "kinetic_energy_and_motion": "N 51%, Al 40%"}, {"frequency_cm-1": 644, "symmetry": "A′", "area_percent_of_strongest": 34, "kinetic_energy_and_motion": "N 76%"}, {"frequency_cm-1": 653, "symmetry": "A″", "area_percent_of_strongest": 12, "kinetic_energy_and_motion": "N 68%, Al 32%; stretches Al–N"}, {"frequency_cm-1": 714, "symmetry": "A′", "area_percent_of_strongest": 7, "kinetic_energy_and_motion": "N 77%, Al 22%; stretches Al–N"}, {"frequency_cm-1": 720, "symmetry": "A′", "area_percent_of_strongest": 4, "kinetic_energy_and_motion": "N 84%; stretches Al–N"}, {"frequency_cm-1": 795, "symmetry": "A′", "area_percent_of_strongest": 3, "kinetic_energy_and_motion": "N 89%; stretches Al–N"}], "optical_modes_by_where_symmetry_allows_them": {"Raman and infrared": "16A′ + 8A″"}, "mean_electronic_permittivity": 4.76}, "ground_state": {"method": "r²SCAN", "program": "dft", "energy_above_hull_meV_per_atom": 8, "magnetic_order": "none"}, "notes_on_the_results": {"notes": ["In the vibration at 203 cm⁻¹, with the largest move of an atom taken as 0.1 Å, the first-order changes of length include −0.01 to +0.02 Å for Al–N (1.87 to 1.95 Å long, and changing most at 1.88), −0.11 to +0.02 Å for Mg–N (2.02 to 2.30 Å long, and changing most at 2.30) and −0.10 to +0.08 Å for Ca–N (2.55 to 2.68 Å long, and changing most at 2.55).", "For the three strongest lines, the sites with at least 15% of the kinetic energy are: Ca (48%) and Mg1 (19%) in the A′ line at 203 cm⁻¹; Al1 (34%), N3 (28%) and N4 (23%) in the A′ line at 502 cm⁻¹; N1 (32%), Al2 (21%) and Al1 (19%) in the A′ line at 572 cm⁻¹. An element's sites are numbered in the structure's order.", "With a least direct gap of only 2.91 eV in r²SCAN, the Raman strengths are rough, and in our test a gap of 1.2 eV gave ZnO the wrong strongest line. They grow fast as a gap narrows, so any error in the gap shows in them, and a laser of 2.33 eV that is near the real gap, or above it, gives other strengths, by resonance.", "Polar modes are given at their transverse frequencies, with only the Raman area that is scattered within about 15 cm⁻¹ of those. Their longitudinal and oblique waves scatter at other frequencies, up to 836 cm⁻¹, and are left out of the lines, the total and the shares.", "The remaining notes are on the crystal's structure and ground state.", "The crystal lies 8 meV per atom above another structure of this formula, one from our own calculations in space group P4/m."]}, "run_times": {"this_property": ["r²SCAN DFPT Γ-point phonons, permittivity and Born charges with their ground state (9 atoms, 160 k-points, further k-points of its own for the field's response): 23 s on 16 vCPUs (AMD EPYC).", "r²SCAN DFPT Raman tensors and χ⁽²⁾ with their ground state (9 atoms, 147 k-points, 324-point k-mesh for the density and further k-points of its own for the field's response): 50 s on 16 vCPUs (AMD EPYC).", "Together these used 19 vCPU-minutes."]}}